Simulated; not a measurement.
{"formula": "La6RuIr2Br3", "space_group": "C2/m", "property": "optical response and colour of a metal", "method": {"name": "r²SCAN+rVV10", "program": "dft", "known_error": "In our tests on 21 metals, its reflectance near 633 nm missed the measured one by 4 percentage points in the median, but by 19 to 28 in copper, TiN and AuAl₂, and in an earlier test by 38 in VN."}, "notes": ["The spectrum is that of independent particles, without local fields or spin–orbit coupling. The free electrons' damping isn't calculated, but taken as 0.1 eV. The transitions between bands are smeared by 0.1 eV, and their lifetimes, which would smooth peaks and dips, are left out.", "A reflectance is a flat surface's at normal incidence, and the colour is that of its mirror reflection in daylight. They and ε are means over polarisations. The film is free-standing and has that mean ε, and the sunlight is AM1.5G. The sphere is far smaller than the wavelength, and a value for a range is a mean over photon energy. The dip is the lowest clear local minimum from 390 to 750 nm, and its place is only rough.", "r²SCAN+rVV10 misplaces the f levels of La, so the transitions from or to them are unreliable.", "The lowest plasmon is taken as the first energy at which ε₁ rises through zero with an ε₂ under 2, or under 5 if that zero is sharp. The strongest peak of energy loss can lie far higher. Over 8 eV ε₁ often grazes zero, so the plasmon can be many eV wide, and another zero could have counted. Its energy hasn't been tested against measurement."], "structure": {"cell": {"a": 19.717, "b": 4.154, "c": 9.152, "beta": 111.02}, "sites": [["La", "4i", 0.1528, 0, 0.1096], ["La", "4i", 0.1777, 0, 0.5537], ["La", "4i", 0.4901, 0, 0.7825], ["Ru", "2a", 0, 0, 0], ["Ir", "4i", 0.3331, 0, 0.6656], ["Br", "2c", 0, 0, 0.5], ["Br", "4i", 0.3337, 0, 0.1661]], "relaxed_in": "r²SCAN+rVV10", "starting_structure": "a calculated one from the Alexandria database"}, "values": {"unscreened_plasma_energy_of_free_electrons_eV": 2.44, "least_unscreened_plasma_energy_over_polarisations_eV": 0.78, "polarisation_of_plasmon_and_onset": "in the direction in which the crystal conducts best", "lowest_plasmon_eV": 10.37, "interband_onset_eV": null, "reflectance_percent": {"450 nm": 35, "550 nm": 31, "633 nm": 36, "650 nm": 36}, "permittivity_at_633_nm": {"ε1": 6.2, "ε2": 9.9}, "dip_in_reflectance": {"wavelength_nm": 550, "reflectance_percent": 31}, "interband_ε2": {"0.5 eV": 23, "0.75 eV": 22, "1 eV": 11, "1.25 eV": 5.3, "1.5 eV": 5.6, "2 eV": 9.3, "3 eV": 11, "5 eV": 7.6}, "colour_CIELAB": {"L*": 64, "a*": 4, "b*": -4, "C*": 6}, "sunlight_absorbed_by_an_opaque_piece_percent": 60, "daylight_through_a_10_nm_film_percent": 46, "width_of_hyperbolic_range_eV": 0.06, "absorption_of_a_small_sphere_in_water_um2_per_um3": {"400 to 700 nm": 12, "700 to 1350 nm": 8.3}, "mean_interband_ε2_from_800_to_2500_nm": 13}, "ground_state": {"method": "r²SCAN+rVV10", "program": "dft", "energy_above_hull_meV_per_atom": 0, "magnetic_order": "none"}, "notes_on_the_results": {"notes": ["The free electrons' plasma energy is 2.44 eV (3.0 at 54° from a, 2.9 along b and 0.8 at 33° from c). The plasmon is given for light polarised in the direction in which the crystal conducts best. That polarisation's ε₁ first rises through zero at 1.32 eV, but with an ε₂ of 5.7 that is too damped to count as a plasmon. The lowest zero that is sharp, or has little loss, is the plasmon at 10.37 eV.", "Up to 8 eV, the mean ε₂ of the transitions between bands has local peaks of 11 at 1.9 eV and 12 at 4.0 eV. For light polarised in the direction in which the crystal conducts best, the ε₂ of the transitions between bands is already over 1 at 0.3 eV, the lowest energy that is looked at, so no onset is given. A clear window, in which it stays under 1 just above the plasmon, is looked for only where the plasmon lies under 5 eV.", "At 633 nm, depending on the polarisation, the reflectance runs from 32 to 41%, a contrast of 9 points.", "Between 0.5 and 5 eV, a small sphere of it in water absorbs with its most prominent peak at 1.26 eV, where its cross-section for each volume is 14 μm² per μm³ and ε is −2.4 + 6.2i for the polarisation that absorbs most. By 5 eV that cross-section has risen further, to 61. The sphere's plasmon needs ε₁ near −3.5 and a small ε₂.", "From 0.3 eV, the lowest energy that is looked at, to 0.36 eV the crystal is hyperbolic: ε₁ is negative for one polarisation and positive for another, and in both larger in size than ε₂. The loss matters least at 0.30 eV, where ε is −85 + 71i at 52° from a and 7.7 + 5.7i at 31° from c. Its upper end is set by the negative ε₁, and just beyond it ε is −48 + 49i at 52° from a."]}, "run_times": {"this_property": ["r²SCAN+rVV10 single point with independent-particle optics (12 atoms, 192 k-points, 96-point k-mesh for the optics, 251 bands, k·p interpolation between the k-points): 1.8 min on 16 vCPUs (Intel Xeon)."]}}